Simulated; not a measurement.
{"material": "amorphous SiO₂/largely crystalline HfO₂ with an oxide layer of Ac, at 3.6×10¹⁴ cations/cm²", "family": "thinner and thicker dipole layers between amorphous silica and largely crystalline hafnia", "design": {"dopant": "Ac", "codopant": null, "share": 50, "cations": 4}, "added_cations_1e14_per_cm2": {"Ac": 3.63}, "method": "Learned potentials made this structure. NEP89 quenched the two films, and PET-MAD relaxed them, and then, with every mass set to 25 u, melted the middle of the stack at 5000 K, held it at 3200 K for 4.5 ps, cooled it to 1400 K in 9 ps and then to 100 K, and relaxed it. r²SCAN at 500 eV (PAW, Γ point, dipole correction) then relaxed it for up to 12 steps, towards 0.12 eV/Å. Atoms tagged 0 stayed where the potentials put them, and those tagged 2 moved as one body. The undoped stacks' and crystalline oxides' values were calculated beforehand in the DFT code, with the same PAW files. A threshold shift is the vacuum step of a blank, which is the same stack with a layer of HfO₂, less this stack's. The blank's layer has as many cations as this one. What HSE06 adds to the blank is taken from a blank with eight. No cell was tested for whether bonds still join the silica to the hafnia.", "check_against_measurements": "At this dose the method failed its check. With La, Al and Y, mean shifts from the blank were 0.165 V off, where predicting no shift gives 0.166, though the three came out in the measured order. From the stack with no layer, which wasn't the check's zero, they were 0.05 V off. The measured values were interpolated or scaled from other doses, and the other elements and quantities are unchecked at this one. No measured shift was compared for Ac.", "limits": "There is no silicon channel, gate metal or fixed charge, and the layer was put at the interface by hand. The potentials have no explicit long-range electrostatics. PET-MAD's energies favour large dipoles more than r²SCAN's do, so it probably exaggerates differences between layers. The slab's free faces can set its gap. The melt's height is fixed by an assumed volume for each oxide, which the added thickness mostly repeats.", "note": "This is one small glass. Its step scatters from glass to glass by 0.6 to 1.2 V, depending on the layer, so only the mean of many is a prediction. A state's shares are as the DFT code divides it among the atoms, and another division would give other shares.", "zero_of_the_shifts": "The blank only adds HfO₂ to HfO₂, which should shift nothing, yet its vacuum step lies 0.21 ± 0.05 V from that of the stack with no layer, for an unknown cause. So the zero of these shifts is unsure by about that much, and those from the blank were mostly more negative than the measured ones.", "threshold_shift_of_all_cells_V": {"mean": -0.321, "standard_error": 0.074, "cells": 128, "mean_from_the_stack_with_no_layer": -0.108}, "r2SCAN": {"vacuum_step_hafnia_less_silica_eV": -1.28, "slab_gap_eV": 4.123, "highest_filled_state_shares": {"O": 0.96, "Si": 0.03, "Hf": 0.01, "Ac": 0.0}, "lowest_empty_state_shares": {"O": 0.38, "Si": 0.0, "Hf": 0.62, "Ac": 0.0}, "threshold_shift_V": -0.108, "largest_force_left_eV_per_angstrom": 0.06, "dopants": {"Ac": {"effective_coordination_number": 5.79, "oxygen_bond_angstrom": 2.585, "share_of_its_oxygens_on_Si": 0.38, "share_of_its_oxygens_on_Hf": 0.75}}, "Si_O_Si_bridges": 43, "oxygens_on_one_Si": 11, "O_O_bonds": 0}, "structure_from_the_learned_potentials": {"cell_angstrom": [10.5, 10.5, 28.0], "elements": "O O Si O Si O O O O O Si Si O O O O O O O Si O O Si O O O O O Si O O O O Si O Si O Si O O Si O O O Si O O O Si O Si Si Si Si Si O O O O O O O O O Si Si Si Si O Si O Si O O O Hf O O O O O O O Hf Hf O O O O O Hf Hf O O O O O O Hf Hf O O Hf O Hf O O Hf Hf O Hf Hf O O Hf O Hf O O Hf O O O O O O Hf O Hf O O Hf O O O Hf O Hf Hf O O Hf Hf O O O Ac O O O Ac Ac Ac O", "tags": "1110110010000111110001001100101010111010100110110100000000110000011111112122121211122221112122111121111112211221122212222121222211221112112221121111111111", "positions_angstrom": [[2.124, 3.471, 11.884], [10.118, 4.745, 9.326], [2.101, 0.649, 9.403], [2.556, 7.418, 8.595], [1.19, 2.092, 11.809], [7.779, 2.067, 13.274], [2.048, 0.667, 7.768], [3.734, 3.728, 5.835], [1.715, 9.568, 9.762], [0.396, 8.59, 7.551], [4.088, 7.032, 8.245], [5.14, 9.681, 6.716], [4.251, 5.845, 7.158], [4.772, 1.795, 12.309], [6.134, 1.635, 10.089], [8.437, 4.398, 12.432], [0.235, 7.346, 9.858], [0.434, 5.475, 11.691], [7.866, 5.01, 7.446], [4.957, 4.532, 6.519], [5.914, 10.472, 7.918], [8.16, 0.045, 9.249], [1.022, 4.642, 8.409], [4.654, 8.32, 7.455], [8.598, 2.256, 10.699], [6.189, 8.831, 9.923], [7.579, 8.41, 7.746], [7.849, 2.363, 8.185], [7.519, 10.04, 16.052], [9.134, 9.117, 5.674], [1.909, 0.965, 12.714], [1.551, 3.405, 7.497], [6.894, 4.452, 9.729], [1.189, 8.236, 8.899], [6.804, 7.583, 12.128], [10.014, 5.973, 10.423], [5.006, 9.451, 12.3], [7.139, 3.821, 8.265], [2.885, 6.184, 12.02], [9.204, 5.132, 5.303], [2.003, 5.041, 11.321], [6.347, 9.361, 5.641], [3.873, 10.435, 6.043], [2.08, 4.927, 9.642], [6.387, 8.967, 11.523], [7.524, 7.031, 5.56], [5.992, 5.296, 11.86], [1.045, 1.591, 10.241], [2.306, 0.413, 6.185], [3.555, 1.142, 9.961], [7.704, 5.474, 5.897], [7.001, 9.549, 8.741], [0.225, 5.644, 5.69], [2.143, 3.384, 5.955], [7.676, 8.526, 6.121], [5.615, 3.677, 7.736], [6.231, 4.824, 5.491], [2.024, 1.841, 5.451], [4.826, 6.3, 9.563], [10.293, 2.552, 12.553], [0.423, 7.21, 5.234], [0.58, 5.734, 7.284], [1.295, 9.807, 5.519], [1.266, 4.502, 5.126], [0.193, 8.676, 5.959], [5.468, 4.985, 10.344], [7.446, 6.045, 12.17], [7.681, 1.549, 9.602], [8.573, 6.379, 10.989], [8.708, 2.825, 12.193], [4.484, 3.68, 10.416], [4.694, 2.076, 10.701], [9.227, 6.879, 21.039], [7.507, 0.316, 19.19], [7.477, 9.632, 22.813], [5.73, 8.343, 22.433], [3.999, 5.947, 19.202], [2.231, 4.359, 20.85], [3.528, 9.886, 14.918], [3.981, 1.949, 22.872], [7.542, 6.153, 13.853], [2.398, 5.31, 17.261], [7.142, 8.289, 18.953], [9.233, 3.1, 22.438], [0.478, 0.515, 21.339], [5.735, 4.351, 20.853], [0.483, 1.949, 22.866], [4.468, 8.396, 18.323], [10.31, 0.458, 18.787], [8.122, 1.053, 16.416], [9.228, 8.344, 22.432], [8.984, 9.316, 18.839], [3.974, 9.633, 22.807], [7.478, 7.191, 22.86], [4.114, 0.687, 19.214], [7.169, 9.849, 14.525], [4.254, 4.552, 14.953], [0.195, 8.201, 18.348], [7.479, 5.76, 21.333], [6.343, 0.706, 13.227], [4.082, 7.186, 14.681], [0.917, 7.026, 14.783], [5.888, 6.782, 18.624], [7.126, 4.357, 15.721], [2.204, 6.808, 18.579], [3.976, 7.193, 22.859], [3.979, 4.388, 22.805], [6.645, 2.544, 16.294], [10.457, 1.371, 17.083], [0.474, 9.634, 22.804], [3.977, 5.762, 21.333], [5.875, 5.725, 14.947], [7.515, 5.599, 19.032], [7.483, 1.947, 22.874], [3.979, 0.515, 21.345], [0.48, 4.39, 22.801], [2.548, 5.716, 15.322], [5.733, 9.602, 20.855], [2.23, 6.882, 21.035], [5.733, 3.097, 22.44], [2.232, 1.629, 21.051], [9.554, 3.318, 17.357], [5.728, 6.876, 21.043], [5.766, 6.829, 16.61], [2.226, 9.605, 20.849], [9.231, 4.354, 20.85], [2.232, 3.101, 22.435], [5.732, 1.626, 21.058], [4.241, 8.592, 16.167], [5.325, 2.814, 17.628], [9.23, 1.63, 21.054], [7.48, 0.512, 21.346], [0.586, 5.694, 19.19], [6.014, 9.875, 16.782], [7.35, 10.222, 11.827], [2.228, 8.345, 22.429], [2.352, 7.897, 16.815], [5.665, 10.028, 18.822], [0.478, 5.764, 21.328], [7.483, 4.388, 22.808], [9.223, 9.605, 20.853], [9.363, 5.054, 18.299], [0.214, 8.263, 16.333], [0.479, 7.194, 22.855], [0.376, 10.202, 15.98], [9.621, 6.206, 16.725], [9.718, 4.999, 14.538], [5.53, 1.721, 14.939], [1.502, 4.206, 14.702], [1.793, 2.074, 16.949], [3.251, 2.993, 18.603], [2.922, 8.608, 12.795], [3.122, 2.124, 14.478], [8.627, 9.03, 16.736]]}, "structure_after_r2SCAN": {"cell_angstrom": [10.5, 10.5, 28.0], "elements": "O O Si O Si O O O O O Si Si O O O O O O O Si O O Si O O O O O Si O O O O Si O Si O Si O O Si O O O Si O O O Si O Si Si Si Si Si O O O O O O O O O Si Si Si Si O Si O Si O O O Hf O O O O O O O Hf Hf O O O O O Hf Hf O O O O O O Hf Hf O O Hf O Hf O O Hf Hf O Hf Hf O O Hf O Hf O O Hf O O O O O O Hf O Hf O O Hf O O O Hf O Hf Hf O O Hf Hf O O O Ac O O O Ac Ac Ac O", "tags": "1110110010000111110001001100101010111010100110110100000000110000011111112122121211122221112122111121111112211221122212222121222211221112112221121111111111", "positions_angstrom": [[2.143, 3.386, 11.796], [10.126, 4.7, 9.31], [2.104, 0.634, 9.394], [2.556, 7.418, 8.595], [1.191, 2.037, 11.778], [7.821, 2.017, 13.205], [2.048, 0.667, 7.768], [3.734, 3.728, 5.835], [1.723, 9.555, 9.755], [0.396, 8.59, 7.551], [4.088, 7.032, 8.245], [5.14, 9.681, 6.716], [4.251, 5.845, 7.158], [4.811, 1.738, 12.277], [6.144, 1.624, 10.057], [8.428, 4.355, 12.28], [0.264, 7.319, 9.849], [0.466, 5.431, 11.662], [7.866, 5.01, 7.446], [4.957, 4.532, 6.519], [5.914, 10.472, 7.918], [8.18, 0.031, 9.2], [1.022, 4.642, 8.409], [4.654, 8.32, 7.455], [8.642, 2.204, 10.638], [6.168, 8.814, 9.886], [7.579, 8.41, 7.746], [7.849, 2.363, 8.185], [7.762, 9.865, 15.844], [9.134, 9.117, 5.674], [1.895, 0.902, 12.672], [1.551, 3.405, 7.497], [6.886, 4.457, 9.727], [1.189, 8.236, 8.899], [6.824, 7.529, 12.035], [10.052, 5.939, 10.393], [5.089, 9.448, 12.286], [7.139, 3.821, 8.265], [2.942, 6.022, 12.072], [9.204, 5.132, 5.303], [2.033, 4.958, 11.302], [6.347, 9.361, 5.641], [3.873, 10.435, 6.043], [2.093, 4.927, 9.623], [6.43, 8.934, 11.48], [7.524, 7.031, 5.56], [6.014, 5.271, 11.882], [1.025, 1.554, 10.208], [2.306, 0.413, 6.185], [3.56, 1.131, 9.94], [7.704, 5.474, 5.897], [7.001, 9.549, 8.741], [0.225, 5.644, 5.69], [2.143, 3.384, 5.955], [7.676, 8.526, 6.121], [5.615, 3.677, 7.736], [6.231, 4.824, 5.491], [2.024, 1.841, 5.451], [4.821, 6.289, 9.569], [10.305, 2.554, 12.508], [0.423, 7.21, 5.234], [0.58, 5.734, 7.284], [1.295, 9.807, 5.519], [1.266, 4.502, 5.126], [0.193, 8.676, 5.959], [5.462, 4.973, 10.361], [7.517, 6.012, 12.085], [7.686, 1.52, 9.573], [8.609, 6.375, 10.899], [8.721, 2.782, 12.117], [4.493, 3.66, 10.422], [4.708, 2.05, 10.686], [9.481, 6.663, 20.81], [7.76, 0.116, 18.982], [7.731, 9.415, 22.583], [5.984, 8.126, 22.203], [4.245, 5.714, 18.985], [2.485, 4.143, 20.62], [3.718, 9.768, 14.839], [4.235, 1.733, 22.642], [7.733, 6.164, 13.734], [2.647, 5.192, 17.001], [7.398, 8.085, 18.74], [9.487, 2.884, 22.208], [0.733, 0.299, 21.109], [5.989, 4.134, 20.623], [0.737, 1.733, 22.637], [4.723, 8.189, 18.156], [10.558, 0.279, 18.597], [8.375, 0.86, 16.233], [9.482, 8.127, 22.202], [9.225, 9.107, 18.614], [4.228, 9.417, 22.578], [7.732, 6.975, 22.63], [4.379, 0.487, 18.999], [7.374, 9.721, 14.323], [4.411, 4.413, 14.722], [0.433, 8.017, 18.167], [7.733, 5.544, 21.103], [6.402, 0.611, 13.167], [4.295, 7.082, 14.499], [1.177, 6.997, 14.552], [6.129, 6.578, 18.404], [7.31, 4.226, 15.454], [2.449, 6.62, 18.351], [4.23, 6.977, 22.629], [4.233, 4.172, 22.575], [6.953, 2.421, 16.143], [10.672, 1.208, 16.904], [0.728, 9.418, 22.574], [4.231, 5.546, 21.103], [6.038, 5.583, 14.709], [7.77, 5.414, 18.829], [7.737, 1.731, 22.644], [4.234, 0.299, 21.115], [0.735, 4.174, 22.571], [2.744, 5.58, 15.041], [5.987, 9.385, 20.625], [2.484, 6.665, 20.805], [5.987, 2.881, 22.21], [2.486, 1.413, 20.821], [9.69, 3.165, 17.09], [5.983, 6.659, 20.813], [5.975, 6.621, 16.417], [2.48, 9.389, 20.62], [9.485, 4.138, 20.62], [2.486, 2.885, 22.206], [5.986, 1.41, 20.828], [4.465, 8.432, 16.006], [5.711, 2.729, 17.53], [9.484, 1.413, 20.824], [7.734, 0.296, 21.116], [0.834, 5.477, 18.97], [6.268, 9.664, 16.584], [7.423, 10.18, 11.719], [2.482, 8.129, 22.199], [2.576, 7.787, 16.659], [5.926, 9.828, 18.605], [0.732, 5.548, 21.098], [7.738, 4.171, 22.578], [9.477, 9.388, 20.623], [9.601, 4.885, 18.075], [0.466, 8.121, 16.139], [0.733, 6.978, 22.625], [0.591, 10.062, 15.795], [9.876, 6.077, 16.549], [9.846, 4.88, 14.366], [5.711, 1.568, 14.911], [1.639, 4.085, 14.543], [1.992, 1.943, 16.806], [3.564, 2.856, 18.452], [2.947, 8.535, 12.785], [3.251, 2.017, 14.411], [8.861, 8.835, 16.51]]}, "run_times": ["melt and quench of 2 cells with the learned potential PET-MAD, 64 runs (154 atoms): 1,925 to 4,629 s each on 4 vCPUs (AMD EPYC, Intel Xeon).", "r²SCAN relaxation, 128 runs (154 atoms): 229 to 1,231 s each on 16 vCPUs (AMD EPYC, Intel Xeon).", "HSE06 single point, 4 runs (154 atoms): 626 to 1,275 s each on 16 vCPUs (AMD EPYC)."]}